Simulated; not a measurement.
{"formula": "Y2SCl4", "space_group": "C2/c", "property": "effective masses", "method": {"name": "r²SCAN without spin–orbit coupling or phonons, as the bare bands' conductivity masses, averaged over each edge's carriers at 300 K", "program": "The DFT code and BoltzTraP2 26.3.1", "known_error": "In our tests against HSE06 with spin–orbit coupling, r²SCAN's mean masses were 8% off for the electrons of 12 semiconductors and 13% off for the holes of nine, which were mostly too light."}, "notes": ["A carrier's mass is the harmonic mean over directions.", "The distance to the next band is the least at one k-point, among the states within 0.1 eV of the edge.", "Coordinates of k are in the reciprocal axes of the conventional cell.", "The remaining notes are on the crystal's structure and ground state.", "The gap of a halide in r²SCAN is typically 25 to 35% too narrow, by our tests."], "values": {"electron_mass_mₑ": 1.7, "electron_masses_by_direction_mₑ": {"at 16° from [101]": 0.78, "along b": 3.2, "at 26° from [10−1]": 5.3}, "electron_density_of_states_mass_mₑ": 3.3, "effective_density_of_conduction_states_at_300_K_per_cm3": 1.5e+20, "conduction_bottom_at": "near k = (0.8, 0, 0.2)", "distance_to_the_next_conduction_band_eV": 0.0, "hole_mass_mₑ": 2.2, "hole_masses_by_direction_mₑ": {"along c": 0.76, "along b": 21, "normal to the bc plane": 30}, "hole_density_of_states_mass_mₑ": 6.7, "effective_density_of_valence_states_at_300_K_per_cm3": 4.4e+20, "valence_top_at": "zone-boundary point k = (1, 0, 0)", "distance_to_the_next_valence_band_eV": 0.0}, "structure": {"cell": {"a": 15.289, "b": 6.304, "c": 6.85, "beta": 98.04}, "sites": [["Y", "8f", 0.1081, 0.2035, 0.0775], ["S", "4e", 0, 0.9375, 0.25], ["Cl", "8f", 0.0916, 0.4043, 0.4192], ["Cl", "8f", 0.2177, 0.0813, 0.8186]], "relaxed_in": "r²SCAN", "starting_structure": "a calculated one from the Open Quantum Materials Database"}, "ground_state": {"method": "r²SCAN", "program": "dft", "energy_above_hull_meV_per_atom": 11, "magnetic_order": "none"}, "run_times": {"this_property": ["r²SCAN single point with band energies, 5 runs (14 atoms, 36 k-points): from 7 s (bands at 50 k-points) to 15 s (bands at 320 k-points) on 16 vCPUs (Intel Xeon), summing to 60 s.", "r²SCAN single point with band energies, 2 runs (14 atoms, 36 k-points): 6 s (bands at 1 k-point) and 12 s (bands at 9 k-points) on 4 vCPUs (Intel Xeon).", "BoltzTraP2, band interpolation and Boltzmann transport (14 atoms, 7 bands, 566 irreducible k-points): 22 s on 4 vCPUs (Intel Xeon).", "Together these used 19 vCPU-minutes."]}}